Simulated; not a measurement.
{"formula": "BiZrCl2", "space_group": "P-1", "property": "spin–orbit splittings at the band edges", "method": {"name": "r²SCAN with spin–orbit coupling", "program": "dft", "known_error": "In our tests on 11 semiconductors with no atom heavier than tellurium, r²SCAN's split-off energies were typically 5% under the measured ones (in Carrier and Wei, arXiv:cond-mat/0403409), while its gaps are usually too narrow, and its spin splittings have had only one test against measurement (Sakano et al., arXiv:1205.3005)."}, "notes": ["The bands, and so the gap, were made self-consistent with spin–orbit coupling, with no atom moved.", "The crystal has an inversion, which with time reversal keeps every level twofold, so no band's spins are split.", "Coordinates of k are in the reciprocal axes of the conventional cell.", "The remaining notes are on the crystal's structure and ground state.", "Without spin–orbit coupling, the gap in r²SCAN+rVV10 of a compound of Pb, Bi or Po can be far wider than the real one, as it is in PbTe and Bi₂Te₃."], "caution": "The crystal's structure or ground state is in some doubt; see the notes after the results.", "structure": {"cell": {"a": 3.309, "b": 7.742, "c": 8.814, "alpha": 76.7, "beta": 80.26, "gamma": 79.24}, "sites": [["Bi", "2i", 0.0859, 0.1011, 0.121], ["Zr", "2i", 0.259, 0.2388, 0.743], ["Cl", "2i", 0.1392, 0.7574, 0.4842], ["Cl", "2i", 0.3673, 0.5332, 0.1921]], "relaxed_in": "r²SCAN+rVV10", "starting_structure": "a calculated one from the Alexandria database"}, "values": {"r²SCAN_gap_without_the_coupling_eV": 0.47, "r²SCAN_gap_with_the_coupling_eV": 0.5, "valence_top_at": "near k = (0.15, 0.53, 0)", "conduction_bottom_at": "zone-boundary point k = (0.5, 0, 0)", "valence_spin_splitting_meV": 0, "valence_spin_splitting_coefficient_α_eV_Å": 0, "conduction_spin_splitting_meV": 0, "conduction_spin_splitting_coefficient_α_eV_Å": 0}, "ground_state": {"method": "r²SCAN+rVV10", "program": "dft", "energy_above_hull_meV_per_atom": 56, "magnetic_order": "none"}, "notes_on_the_results": {"notes": ["Without the coupling, neither edge is a threefold level that lies clear of the other bands, so no split-off energy is given.", "The remaining notes are on the crystal's structure and ground state.", "Started from a learned potential's guess instead, DFT relaxes the crystal into another form, with space group P-1 and 25.81 Å³ per atom, which is 13 meV per atom lower, and which the energy above the hull doesn't count."]}, "run_times": {"this_property": ["r²SCAN single point, 2 runs (8 atoms): 17 s (56 k-points) and 42 s (176 k-points) on 4 vCPUs (Intel Xeon).", "r²SCAN single point with band energies, 2 runs (8 atoms, 112 k-points): 6 s (bands at 67 k-points) and 10 s (bands at 324 k-points) on 16 vCPUs.", "r²SCAN single point with band energies, 2 runs (8 atoms, 112 k-points): 18 s (bands at 15 k-points) and 23 s (bands at 45 k-points) on 4 vCPUs (Intel Xeon).", "r²SCAN+SOC single point with band energies (8 atoms, 81 k-points, with a search for the band edges over many further k-points): 14 s on 16 vCPUs (Intel Xeon).", "Together these used 15 vCPU-minutes."]}}